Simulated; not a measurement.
{"formula": "Rb2NaCeCl6", "space_group": "Fm-3m", "property": "effective masses", "method": {"name": "r²SCAN+U without spin–orbit coupling or phonons, as the bare bands' conductivity masses, averaged over each edge's carriers at 300 K", "program": "The DFT code and BoltzTraP2 26.3.1"}, "notes": ["The distance to the next band is the least at one k-point, among the states within 0.1 eV of the edge.", "A density-of-states mass is that of one band with both spins which would hold as many carriers.", "The moments are held in their order, which a real crystal may have lost at 300 K. Another order, even of nearly the same energy, can halve or double a heavy mass.", "Values are capped at 50 mₑ. A heavier mass is only rough, and the interpolation's noise can make it far too light.", "These masses can depend strongly on the U, and with the same U two codes differed by a quarter in one of our tests. Real carriers in such a crystal may hop as small polarons, which are left out.", "The remaining notes are on the crystal's structure and ground state.", "In our tests on UO₂, CeO₂ and CeF₃, the gap in r²SCAN+U was about 1 to 3 eV too narrow (against the measured gaps in Chen and Kaltsoyannis, J. Phys. Chem. C 126, 11426, 2022; Lukens et al., Chemical Science, 2023; and Itoh et al., Journal of Luminescence, 2009).", "r²SCAN+U can choose the wrong magnetic order, or give one to a crystal that really has none."], "caution": "Some of these results are doubtful; see the notes after them.", "structure": {"cell": {"a": 10.87}, "sites": [["Rb", "8c", 0.25, 0.25, 0.25], ["Na", "4a", 0, 0, 0], ["Ce", "4b", 0.5, 0.5, 0.5], ["Cl", "24e", 0.2486, 0, 0]], "relaxed_in": "r²SCAN+U (U = 1 eV on Ce)", "starting_structure": "a calculated one from the Materials Project"}, "values": {"electron_mass_mₑ": "over 50", "electron_density_of_states_mass_mₑ": 20, "effective_density_of_conduction_states_at_300_K_per_cm3": 2.2e+21, "conduction_bottom_at": "L", "distance_to_the_next_conduction_band_of_its_spin_eV": 0.0, "distance_to_the_conduction_bottom_of_the_other_spin_eV": 0.85, "hole_mass_mₑ": "over 50", "hole_density_of_states_mass_mₑ": 24, "effective_density_of_valence_states_at_300_K_per_cm3": 3e+21, "valence_top_at": "W", "distance_to_the_next_valence_band_of_its_spin_eV": 2.3, "distance_to_the_valence_top_of_the_other_spin_eV": 2.31}, "ground_state": {"method": "r²SCAN+U", "program": "dft", "energy_above_hull_meV_per_atom": 46, "magnetic_order": "ferromagnetic", "kind_of_order_is_decided_in_this_method": false}, "notes_on_the_results": {"notes": ["Electrons, whose edge lies at L: 66 mₑ in all directions. Their density-of-states mass, that of one band with both spins which would hold as many carriers as all their valleys do, is 19.9 mₑ. At the edge's own wavevector, the next band of its spin lies 0.07 eV higher. Among the states within 0.1 eV of the edge, that vertical distance falls to zero. The other spin's edge lies about 0.85 eV higher.", "The valence band comes within 0.02 eV of its top at L too.", "Holes, whose edge lies at W: 29000 mₑ in all directions. Their band comes within 0.02 eV of that edge at L, where the gap counts as direct. Their density-of-states mass, that of one band with both spins which would hold as many carriers as all their valleys do, is 24.3 mₑ. At the edge's own wavevector, the next band of its spin lies 2.51 eV lower. Among the states within 0.1 eV of the edge, that vertical distance falls to about 2.30 eV. The other spin's edge lies about 2.31 eV lower.", "HSE06 puts the conduction bottom at Γ, so the electrons' masses may differ from these.", "HSE06 puts the valence top at Γ, so the holes' masses may differ from these.", "The gap of these bands, 2.15 eV, is well under HSE06's, 4.72, so their edges may be other states than the real ones, or have other shapes.", "The conduction band may be cerium's 4f, which r²SCAN misplaces.", "A check of the slopes at some points suggests that the interpolation makes the electrons about 8% too heavy.", "The remaining notes are on the crystal's structure and ground state.", "The magnetic order is undecided, since the lowest states are too close to rank with confidence. The spins lie 7.7 Å or more apart and hardly couple, so they would be paramagnetic at all but the lowest temperatures."], "on_the_method": {"known_error": "We have no test on magnets or on bands as narrow as its electrons' and holes', whose masses depend strongly on the functional and the U, and whose real carriers often hop as small polarons."}}, "run_times": {"this_property": ["r²SCAN+U single point with band energies (10 atoms, 128 k-points, bands at 16 k-points, spin-polarised): 62 s on 4 vCPUs (Intel Xeon).", "r²SCAN+U single point with band energies, 3 runs (10 atoms, 128 k-points, spin-polarised): from 10 s (bands at 36 k-points) to 3.7 min (bands at 320 k-points) on 16 vCPUs (Intel Xeon), summing to 4.7 min.", "BoltzTraP2, band interpolation and Boltzmann transport (10 atoms, 4 bands, 16 irreducible k-points): 5 s on 4 vCPUs (AMD EPYC).", "Together these used 79 vCPU-minutes."]}}